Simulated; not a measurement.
{"formula": "Re4Si7", "space_group": "Cm", "property": "an insulator's band gap by Slater's half-occupation idea, a semilocal stand-in for GW", "method": {"name": "the DFT-1/2 method, starting from the crystal as relaxed in r²SCAN", "program": "VASP 6.6.1; Quantum ESPRESSO 7.5 for the free atoms' tabulated potentials", "run_in": "PBEsol-1/2", "in_general": "Ferreira, Marques and Teles's method (2008) adds to PBEsol the change in an atom's potential on losing half an electron, cut off to give the widest gap. It is self-consistent, without spin–orbit coupling. Against Tran and Blaha's measured gaps (2017), ours average 0.3 eV too wide for 32 semiconductors (at worst 1.0), and too narrow for five wide-gap oxides (0.5), seven wide-gap halides (1.0), and copper(I) oxide and halides (0.9). Quantum ESPRESSO's atomic code gives that change in the potential, and VASP the levels. Our own scripts trim the change, add it to the PAW data, choose the shells and radii, and find the band edges.", "caveats": ["Its base functional and its rule for d shells were kept here partly because the alternatives overshot measured gaps further, and this crystal may have been among those compared.", "The semiconductor called ReSi₂ lacks an eighth of that Si. This is Re₄Si₇, with those vacancies ordered."]}, "caution": "Some of these results are doubtful; see the notes after them.", "structure": {"cell": {"a": 23.149, "b": 3.141, "c": 8.287, "beta": 92.82}, "sites": [["Re", "2a", 0, 0, 0], ["Re", "2a", 0.1161, 0, 0.8585], ["Re", "2a", 0.2455, 0, 0.7395], ["Re", "2a", 0.3711, 0, 0.6078], ["Re", "2a", 0.4972, 0, 0.4774], ["Re", "2a", 0.6223, 0, 0.3676], ["Re", "2a", 0.7462, 0, 0.2566], ["Re", "2a", 0.8706, 0, 0.1137], ["Si", "2a", 0.0381, 0, 0.2838], ["Si", "2a", 0.0774, 0, 0.5743], ["Si", "2a", 0.1728, 0, 0.1298], ["Si", "2a", 0.2035, 0, 0.4497], ["Si", "2a", 0.3287, 0, 0.3127], ["Si", "2a", 0.3414, 0, 0.8926], ["Si", "2a", 0.4528, 0, 0.1852], ["Si", "2a", 0.5301, 0, 0.7793], ["Si", "2a", 0.5823, 0, 0.0718], ["Si", "2a", 0.6634, 0, 0.6761], ["Si", "2a", 0.7597, 0, 0.9702], ["Si", "2a", 0.7896, 0, 0.5454], ["Si", "2a", 0.9157, 0, 0.4161], ["Si", "2a", 0.9227, 0, 0.797]], "relaxed_in": "r²SCAN", "starting_structure": "a calculated one from the Materials Project"}, "values": {"band_gap_in_PBEsol-1/2_in_eV": 0.33, "excess_of_the_least_direct_gap_over_the_band_gap_in_PBEsol-1/2_in_eV": 0.21}, "notes_on_the_results": {"notes": ["Band gap in PBEsol-1/2, by VASP, on the structure that r²SCAN gave: 0.33 eV, indirect, from the zone-boundary point k = (1, 0, 0) to a point near k = (1, 0.22, 0). The least direct gap is 0.53 eV, at a point near k = (0.71, 0, −0.2). The crystal's ground state gave it no gap, and this method can open one in a real semimetal too, since it overshoots most semiconductors' gaps and leaves out spin–orbit coupling. In our tests it gave two of four real semimetals about 0.6 eV. Here k is in the reciprocal axes of the conventional cell.", "In plain PBEsol, the valence top's projection on the atoms' orbitals is 99% Re d. Half an electron was taken from Re 5d.", "The radius was scanned on a coarser k-mesh, where plain PBEsol gives no gap, and its bands overlap by at least 0.14 eV. With Re 5d's potential cut off at 1.36, 1.59 and 1.86 Å, the gap is 0.26, 0.33 and 0.32 eV, so 1.69 Å was taken, at the peak of a curve through those.", "With the correction, the projection is 100% Re d at the valence top, and 67% Re d, 18% Si p and 11% Si s at the conduction bottom. Both edges have much Re d in them. The correction lowers all of a shell's orbitals alike, so the method is unreliable for such a gap.", "Band gap in r²SCAN itself, by our DFT code in the ground state: none, as the valence and conduction bands overlap, by at least 0.03 eV. The valence bands' top is at the zone-boundary point k = (1, 0, 0), and the conduction bands' bottom at a point near k = (1, 0.16, 0)."], "on_the_method": {"caveats": ["With the correction, the projection is 100% Re d at the valence top, and 67% Re d, 18% Si p and 11% Si s at the conduction bottom. Both edges have much Re d in them. The correction lowers all of a shell's orbitals alike, so the method is unreliable for such a gap.", "The crystal's ground state gave it no gap, and this method can open one in a real semimetal too, since it overshoots most semiconductors' gaps and leaves out spin–orbit coupling. In our tests it gave two of four real semimetals about 0.6 eV."]}}, "run_times": {"this_calculation": ["VASP, PBEsol-1/2 ground state and band-edge search, with the coarser runs that choose the correction (22 atoms, 80 k-points): 8.4 min on 16 vCPUs (AMD EPYC)."]}}